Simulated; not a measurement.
{"formula": "MnAu7In2Sb2", "space_group": "I4/mmm", "property": "magnetic ground state among collinear orders", "method": {"name": "r²SCAN", "program": "dft", "known_error": "On metals of V to Ni other than oxides and halides in our tests, it told rightly whether a magnet has a net moment or is an antiferromagnet in 82 of 96, made strong magnets' net moments 14% too large on average, and gave moments to 13 of 22 that have no magnetic order. Its competing phases and elements may have used any of our builds. Put on one zero, their energies agreed within 0.13 meV per atom in nine of ten, but about one magnetic run in fifty ended in another state."}, "notes": ["The moments are spins alone, and a site's is that within a sphere whose radius is about 0.4 of its atom's shortest bond.", "The values with spin–orbit coupling rest on a further run, with no atom moved and the spins started along c. All the others leave it out.", "Plain r²SCAN's moments in the antiferromagnetic metals that we tested were about right where the measured ones are large, but 1 to 2 μB too high where those are about 2 μB or less. Plain r²SCAN also gives moments, small or large, to many metals that have no magnetic order."], "caution": "Some of these results are doubtful; see the notes after them.", "values": {"magnetic_order": "antiferromagnetic", "kind_of_order_is_decided_in_this_method": true, "net_moment_μB_per_formula_unit": 0.0, "site_moments_μB": {"Mn": [4.37, -4.37]}, "with_spin_orbit": {"sizes_of_spin_moments_μB": {"Mn": 4.36}}, "without_it_on_the_same_k_points": {"sizes_of_spin_moments_μB": {"Mn": 4.37}}, "list_of_orders": [{"order": "the ground state's order (spins opposed in half of the Mn–Mn pairs at 4.02 Å and half at 16.82 Å)", "energy_meV_per_magnetic_atom": -32}, {"order": "parallel spins", "energy_meV_per_magnetic_atom": 0}, {"order": "spins opposed in none of the Mn–Mn pairs at 4.02 Å and all at 16.82 Å", "energy_meV_per_magnetic_atom": 2.9}, {"order": "spins opposed in all of the Mn–Mn pairs at 4.02 Å and half at 16.82 Å", "energy_meV_per_magnetic_atom": 15.0}]}, "structure": {"cell": {"a": 4.022, "c": 33.019}, "sites": [["Mn", "2a", 0, 0, 0], ["Au", "2b", 0, 0, 0.5], ["Au", "4e", 0, 0, 0.2952], ["Au", "8g", 0, 0.5, 0.0637], ["In", "4e", 0, 0, 0.3763], ["Sb", "4e", 0, 0, 0.212]], "relaxed_in": "r²SCAN", "starting_structure": "a calculated one from the Alexandria database"}, "ground_state": {"method": "r²SCAN", "program": "dft", "energy_above_hull_meV_per_atom": 82}, "notes_on_the_results": {"notes": ["By their coarse meshes of k-points, the list's energies can be several meV off.", "Spins are opposed in half of the Mn–Mn pairs at 4.02 Å and in all at 5.69 Å. The spins form alternating (101) layers, 4.0 Å apart.", "This is the lowest state found from four collinear starts. The list's distances and energies, per Mn, are from rougher runs with fewer k-points, on the structure relaxed from parallel spins. With the two compared states relaxed and with the full k-points, this state lies 30 meV per Mn below parallel spins.", "In its magnetic order, a distortion strains the crystal by up to 0.4%, which is averaged out in the structure that is given."]}}